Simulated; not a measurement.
{"series": "In through monolayer h-BN with no defect, under biaxial tension", "what_changes": "the strain", "about": "These values are gathered from the members' own records, and the series may have further members that aren't given here. A pair of members is compared in the methods that have both. The methods disagree on it if two put it in opposite orders, each by more than any stated margin, and it's otherwise too close to tell if one is within that margin. Signs are counted likewise. A percentage is null where the mean size is within the margin. Agreement between methods doesn't show that they're right.", "quantities": [{"quantity": "the barrier for one neutral atom to pass through, from where it lands on the upper face (0 where it falls into the opening; a low one can hide a deep trap, as it leaves out the energy to get away), in eV", "methods_and_checks": ["Plane-wave PAW DFT in our DFT code, on a neutral, free-standing sheet. r²SCAN+rVV10 (in TaS₂ and NbS₂, rev-vdW-DF2) relaxed the minima and paths, which the learned potential PET-MAD-S 1.6 proposed, and the other functionals are single points at its structures. The barriers are unchecked, as we found no measured one for a metal's passage through a known opening. Against related measurements, mostly on supported sheets or bulk crystals, r²SCAN+rVV10 missed two of our marks. Taking a top under the free atom's energy plus 0.3 eV as passable, it gave 4 of 5 reported outcomes (3 of them inferred with DFT's help), but not the only one that was blocked, Au at bilayer silica. For K on graphene it gave a binding 46% (0.46 eV) stronger, and a height just over 7% lower, than those on graphite, against marks of 25% and 7%. It met our marks on 6 bond lengths in graphene's holes (1.2% off on average; 4 are EXAFS fits of N-doped carbon powders) and on adatoms' sites and magnetism (5 of 6 right, but not Co's site). The search can miss a lower path or minimum. A second one, with other random starts and twice the effort, moved 5 of 58 random cases' barriers by over 0.1 eV: one down by 0.4 eV (53%), and four up by 8 to 14%. Another learned potential led DFT to a barrier over 0.1 eV lower in 2 of 27 (by 4 to 5%), and to such a deeper minimum in 1 of 28 (by 7% of its binding). Cells about twice as large moved 10 barriers by 0.05 eV on average (1.5% of their mean, but 45% of the smallest), and their binding energies by up to 7%, though the cases that depend most on the k-mesh weren't among them. In 4 cases VASP, on the same structures, differed by up to 0.02 eV in the barrier (at most 8%) and up to 0.13 eV in the binding energy (29% of that one)."], "members": [{"member": "0%", "r²SCAN+rVV10": 9.01, "HSE06+rVV10": 9.28, "rev-vdW-DF2": 8.98, "RPBE": 8.74}, {"member": "2%", "r²SCAN+rVV10": 8.75, "HSE06+rVV10": 8.91, "rev-vdW-DF2": 8.89, "RPBE": 8.91}, {"member": "4%", "r²SCAN+rVV10": 7.78, "HSE06+rVV10": 7.84, "rev-vdW-DF2": 8.04, "RPBE": 8.18}, {"member": "6%", "r²SCAN+rVV10": 6.39, "HSE06+rVV10": 6.37, "rev-vdW-DF2": 6.76, "RPBE": 6.99}], "agreement": {"margin": 0.1, "all methods": {"on_each_member's_sign": {"agree": 4, "disagree": 0}, "on_each_pair's_order": {"agree": 5, "disagree": 1}}, "HSE06+rVV10 against r²SCAN+rVV10": {"on_each_member's_sign": {"agree": 4, "disagree": 0}, "on_each_pair's_order": {"agree": 6, "disagree": 0}, "mean_difference": 0.117, "mean_absolute_difference_as_percent_of_the_mean_size": 1.6, "mean_absolute_difference_in_changes_between_members_as_percent_of_their_mean_size": 11.0}, "rev-vdW-DF2 against r²SCAN+rVV10": {"on_each_member's_sign": {"agree": 4, "disagree": 0}, "on_each_pair's_order": {"agree": 5, "disagree": 0, "too_close_to_tell": 1}, "mean_difference": 0.185, "mean_absolute_difference_as_percent_of_the_mean_size": 2.5, "mean_absolute_difference_in_changes_between_members_as_percent_of_their_mean_size": 14.9}, "RPBE against r²SCAN+rVV10": {"on_each_member's_sign": {"agree": 4, "disagree": 0}, "on_each_pair's_order": {"agree": 5, "disagree": 1}, "mean_difference": 0.223, "mean_absolute_difference_as_percent_of_the_mean_size": 4.5, "mean_absolute_difference_in_changes_between_members_as_percent_of_their_mean_size": 32.3}}}, {"quantity": "the atom's binding energy in the deepest minimum that was found at the opening with the sheet's atoms in their places, from the free atom (positive where it binds), in eV", "methods_and_checks": ["Plane-wave PAW DFT in our DFT code, on a neutral, free-standing sheet. r²SCAN+rVV10 (in TaS₂ and NbS₂, rev-vdW-DF2) relaxed the minima and paths, which the learned potential PET-MAD-S 1.6 proposed, and the other functionals are single points at its structures. The barriers are unchecked, as we found no measured one for a metal's passage through a known opening. Against related measurements, mostly on supported sheets or bulk crystals, r²SCAN+rVV10 missed two of our marks. Taking a top under the free atom's energy plus 0.3 eV as passable, it gave 4 of 5 reported outcomes (3 of them inferred with DFT's help), but not the only one that was blocked, Au at bilayer silica. For K on graphene it gave a binding 46% (0.46 eV) stronger, and a height just over 7% lower, than those on graphite, against marks of 25% and 7%. It met our marks on 6 bond lengths in graphene's holes (1.2% off on average; 4 are EXAFS fits of N-doped carbon powders) and on adatoms' sites and magnetism (5 of 6 right, but not Co's site). The search can miss a lower path or minimum. A second one, with other random starts and twice the effort, moved 5 of 58 random cases' barriers by over 0.1 eV: one down by 0.4 eV (53%), and four up by 8 to 14%. Another learned potential led DFT to a barrier over 0.1 eV lower in 2 of 27 (by 4 to 5%), and to such a deeper minimum in 1 of 28 (by 7% of its binding). Cells about twice as large moved 10 barriers by 0.05 eV on average (1.5% of their mean, but 45% of the smallest), and their binding energies by up to 7%, though the cases that depend most on the k-mesh weren't among them. In 4 cases VASP, on the same structures, differed by up to 0.02 eV in the barrier (at most 8%) and up to 0.13 eV in the binding energy (29% of that one)."], "members": [{"member": "0%", "r²SCAN+rVV10": 0.32, "HSE06+rVV10": 0.3, "rev-vdW-DF2": 0.29, "RPBE": -0.1}, {"member": "2%", "r²SCAN+rVV10": 0.33, "HSE06+rVV10": 0.31, "rev-vdW-DF2": 0.3, "RPBE": -0.1}, {"member": "4%", "r²SCAN+rVV10": 0.35, "HSE06+rVV10": 0.33, "rev-vdW-DF2": 0.33, "RPBE": -0.09}, {"member": "6%", "r²SCAN+rVV10": 0.38, "HSE06+rVV10": 0.36, "rev-vdW-DF2": 0.36, "RPBE": -0.07}], "agreement": {"margin": 0.1, "all methods": {"on_each_member's_sign": {"agree": 0, "disagree": 0, "too_close_to_tell": 4}, "on_each_pair's_order": {"agree": 0, "disagree": 0, "too_close_to_tell": 6}}, "HSE06+rVV10 against r²SCAN+rVV10": {"on_each_member's_sign": {"agree": 4, "disagree": 0}, "on_each_pair's_order": {"agree": 0, "disagree": 0, "too_close_to_tell": 6}, "mean_difference": -0.02, "mean_absolute_difference_as_percent_of_the_mean_size": 5.8, "mean_absolute_difference_in_changes_between_members_as_percent_of_their_mean_size": null}, "rev-vdW-DF2 against r²SCAN+rVV10": {"on_each_member's_sign": {"agree": 4, "disagree": 0}, "on_each_pair's_order": {"agree": 0, "disagree": 0, "too_close_to_tell": 6}, "mean_difference": -0.025, "mean_absolute_difference_as_percent_of_the_mean_size": 7.2, "mean_absolute_difference_in_changes_between_members_as_percent_of_their_mean_size": null}, "RPBE against r²SCAN+rVV10": {"on_each_member's_sign": {"agree": 0, "disagree": 0, "too_close_to_tell": 4}, "on_each_pair's_order": {"agree": 0, "disagree": 0, "too_close_to_tell": 6}, "mean_difference": -0.435, "mean_absolute_difference_as_percent_of_the_mean_size": 126.1, "mean_absolute_difference_in_changes_between_members_as_percent_of_their_mean_size": null}}}]}